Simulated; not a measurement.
{"step": "SiF* + H* → HF* + Si*", "face": "tetragonal MoSi₂(110)", "about": "Part of a network of reactions for the thermal atomic layer deposition of MoSi2 on itself. The slab was cut from the crystal at rev-vdW-DF2's lattice (a = 3.215, c = 7.867 Å), and is 6.8 Å thick, with its lowest 50% of atoms held and Mo and Si outermost. In rev-vdW-DF2 its surface energy is 8% above that of the lowest face that was tried, (112), at chemical potentials midway between those of the film's equilibria with its two neighbouring solids. In rev-vdW-DF2's tests of this slab with Cl, CO and an adatom, a finer k-mesh than the energies' moved an energy of adsorption by up to 0.005 eV (0.2%), a wider cell (where the site was the same) by 0.007 eV (0.3%), and more held layers by 0.04 eV (2.1%), where the percentages are of those energies' mean size. The film is taken to be this form of the crystal, though it may grow in another, or be amorphous.", "method": "Plane-wave PAW DFT in our DFT code. rev-vdW-DF2 made the structures and vibrations, from starts that learned potentials proposed, and r²SCAN+rVV10, optB88-vdW and RPBE are single points on those structures. optB88-vdW is close kin to rev-vdW-DF2, so their agreement shows little, and RPBE has no dispersion, so it binds large fragments too weakly. A star marks what is adsorbed. Each fragment is alone in its cell on a clean face, where a film that grows is crowded and rough. Energies are electronic, with no zero-point energy unless they say so. The slab is Mo28Si56, with its lowest 42 atoms held, in a cell of 1.25 nm² by 22.5 Å, with a dipole correction. Its k-mesh is 2×2 shifted for structures and 3×3 for energies, which are extrapolated from a Gaussian smearing of 0.2 eV. Each energy had a search for lower electronic states. rev-vdW-DF2's also tested for a magnet, and the other methods have spin only where it found one. Wavenumbers are with the slab held still, so by the reduced mass the stretch of a bond to one of its atoms is too low, by up to about half where that atom is much the lighter. Reactants and products are each at their lowest found, and apart, from runs that aren't among those timed here. Atoms count as bonded within 1.22 times the sum of their covalent radii plus 0.1 Å, and hollows of different stacking aren't told apart.", "search": "The learned potential PET-MAD began 18 scans and 40 guesses with the bonds half made, and refined the lowest, which it also tried at 24 other places. Another learned potential climbed from 32 copies of the lowest tops. DFT tried 3 of the lowest paths, and a lower one may exist. Moves between sites and conformers are taken to be faster than the step. One calculator jumped between all these structures, which is the likely cause of any warning on its trajectory's energy.", "known_errors": ["Against 15 barriers of small molecules on Ru, Rh, Ir and NiAl, derived from measurements (three are those of functionals that match molecular beams, one of them RPBE), the mean absolute error was 0.41 eV (46% of the mean size) in rev-vdW-DF2, 0.50 (55%) in r²SCAN+rVV10, 0.35 (39%) in optB88-vdW and 0.16 (18%) in RPBE. On average rev-vdW-DF2 put the 7 from the gas 0.56 eV (77%) too low, the 5 splittings on the surface 0.29 eV (31%) too low and the 3 recombinations 0.28 eV (22%) too high. In rev-vdW-DF2, 29 differences between them of over 0.2 eV (0.87 on average) were 58% off, and 86% had the right sign. So rev-vdW-DF2 missed our pass mark (0.2 eV and 25%, with differences under 50% off and 85% right in sign). RPBE met it. Trends between faces are barely tested. No measured case had a halogen, a precursor or a large ligand, or was on Mo or a silicide.", "A random 162 steps were searched again on PET-MAD alone, about three times as hard and from another seed. In rev-vdW-DF2 its top was over 0.1 eV lower (about 14% of a typical barrier) in 24, and that much higher in 11. Only 10 of the lower ones were converged saddles that lead to the products, and those were at most 0.5 eV lower.", "As a test of the program alone, VASP made r²SCAN+rVV10 single points on the same structures for 1099 steps of smaller fragments without spin. Its barriers differed from our DFT code's by a mean 0.004 eV (0.6% of their mean size), and by at most 0.03."], "outcome": "The top is a saddle that was converged on DFT's forces, with a negative curvature along its mode. DFT relaxations from its two sides gave the structures before and after it. Those could stop at 0.05 eV/Å, so either may be a shelf and no true minimum.", "top_above_the_reactants_eV": {"rev-vdW-DF2": 2.0, "r²SCAN+rVV10": 2.24, "optB88-vdW": 2.07, "RPBE": 2.04, "range": "0.24 eV, 11% of their mean size (0.24 eV without RPBE)"}, "reaction_energy_eV": {"rev-vdW-DF2": 1.06, "r²SCAN+rVV10": 1.08, "optB88-vdW": 1.09, "RPBE": 1.04, "range": "0.05 eV, 5% of their mean size (0.03 eV without RPBE)", "signs": "agree"}, "rates": {"about": "By transition-state theory, at kT/h over the highest in free energy of the top and the two sides, with no tunnelling, diffusion or count of equivalent paths. Where two fragments meet, a constant is per site, and is to be multiplied by both coverages. The adsorbate's atoms vibrate harmonically on a rigid slab, with imaginary modes and those under 50 cm⁻¹ raised to that, which understates the entropy of what is loosely bound.", "°C": [200, 300, 400], "forward": {"rev-vdW-DF2_zero_point_change_to_the_top_eV": -0.08, "rev-vdW-DF2_prefactor_over_the_top_at_300_°C_per_s": "5.4e+12", "log10_rate_constant_per_s": {"rev-vdW-DF2": [-7.7, -4.1, -1.5], "r²SCAN+rVV10": [-10.3, -6.3, -3.4], "optB88-vdW": [-8.5, -4.8, -2.1], "RPBE": [-8.2, -4.5, -1.9], "range": [2.6, 2.2, 1.9], "range_without_RPBE": [2.6, 2.2, 1.9]}}, "backward": {"rev-vdW-DF2_zero_point_change_to_the_top_eV": -0.16, "rev-vdW-DF2_prefactor_over_the_top_at_300_°C_per_s": "3.2e+12", "log10_rate_constant_per_s": {"rev-vdW-DF2": [4.2, 5.7, 6.7], "r²SCAN+rVV10": [1.8, 3.7, 5.0], "optB88-vdW": [3.8, 5.3, 6.4], "RPBE": [3.6, 5.1, 6.3], "range": [2.4, 2.0, 1.7], "range_without_RPBE": [2.4, 2.0, 1.7]}}}, "in_rev-vdW-DF2": {"apart": {"SiF*": "Si to 2 Mo and 2 Si", "H*": "H to 1 Mo", "HF*": "F to 1 Mo", "Si*": "Si to 2 Mo and 2 Si"}, "along_the_path": {"before": {"eV_against_the_top_on_the_structures_mesh": -1.85, "parting_F1–Si2_Å": 1.62, "forming_F1–H3_Å": 3.85, "bonded": "Si to 2 Mo and 2 Si; H to 1 Mo and 1 Si"}, "top": {"eV_against_the_top_on_the_structures_mesh": 0.0, "parting_F1–Si2_Å": 2.05, "forming_F1–H3_Å": 1.26, "bonded": "Si to 2 Mo and 2 Si"}, "after": {"eV_against_the_top_on_the_structures_mesh": -0.97, "parting_F1–Si2_Å": 3.72, "forming_F1–H3_Å": 0.96, "bonded": "F to 1 Mo; Si to 2 Mo and 2 Si"}}, "at_the_top": {"bonds_to_the_slab_Å": {"Si2–Si(s)": [2.27, 2.42], "Si2–Mo(s)": [2.73, 2.94]}, "own_bonds_Å": {"F1–Si2": 2.05, "F1–H3": 1.26}, "bader_charge_e": -0.15, "bader_charges_e": {"F1": -0.74, "Si2": 0.39, "H3": 0.21}, "work_function_eV": {"clean": 4.45, "with_it": 4.89}, "d_band_centre_of_the_bonded_atoms_when_clean_eV": -0.11, "largest_move_of_a_slab_atom_Å": 0.24, "wavenumbers_cm-1": "1200i 57 147 166 234 322 398 496 821", "structure_Å": "F1 0.00 0.00 2.66; Si2 1.33 1.24 1.72; H3 -0.53 -0.42 1.61; Si(s) 0.66 0.12 -0.14; Si(s) 2.57 2.44 0.04; Mo(s) 3.24 -0.15 -0.03; Mo(s) -0.09 2.77 -0.04"}}, "run_times": ["a search for a fragment's poses with the learned potential PET-MAD (86 atoms): 120 s on 16 vCPUs (AMD EPYC).", "a search for a step's saddles with the learned potential PET-MAD (87 atoms): 2,006 s on 16 vCPUs (AMD EPYC).", "rev-vdW-DF2 search for a saddle and its ends in our DFT code, with the learned potential PET-MAD choosing the steps (87 atoms): 1,124 s on 16 vCPUs (AMD EPYC).", "rev-vdW-DF2 relaxation of a slab in our DFT code (84 atoms): 23 s on 16 vCPUs (AMD EPYC).", "rev-vdW-DF2 single point on a slab in our DFT code, with a search for lower electronic states, 3 runs (84 to 87 atoms): 35 to 324 s each on 16 vCPUs (AMD EPYC, Intel Xeon).", "r²SCAN+rVV10 single point on a slab in our DFT code, with a search for lower electronic states, 2 runs (84 to 87 atoms): 121 to 251 s each on 16 vCPUs (AMD EPYC, Intel Xeon).", "optB88-vdW single point on a slab in our DFT code, with a search for lower electronic states, 2 runs (84 to 87 atoms): 63 to 66 s each on 16 vCPUs (Intel Xeon).", "RPBE single point on a slab in our DFT code, with a search for lower electronic states, 2 runs (84 to 87 atoms): 101 to 121 s each on 16 vCPUs (AMD EPYC, Intel Xeon).", "searches for saddles and their ends with a learned potential, and not DFT (87 atoms): 6 s on one shared H100.", "rev-vdW-DF2 force constants of an adsorbate by finite differences in our DFT code (87 atoms): 409 s on 16 vCPUs (Intel Xeon)."]}